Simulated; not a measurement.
{"formula": "BaTe2F10", "space_group": "C2/c", "property": "electronic permittivity and Born charges", "method": {"name": "HSE06 perturbation theory, with the ions held, on the structure from r²SCAN+rVV10", "program": "dft", "known_error": "In our tests of HSE06 on 19 crystals without moments, the electronic permittivity was typically 2% from the measured one, and at worst 35% too low."}, "notes": ["The indices and the reflectance, at normal incidence, hold well below the gap and above the vibrations, and the polarisability is by Clausius and Mossotti's relation. A single permittivity is a mean over directions, and the single index and the reflectance follow from the mean electronic permittivity. The principal indices are listed lowest first, and the birefringence is their spread.", "Tensors have x along a and y in the plane of a and b, and a Born tensor is that of the atom at its site's listed position, with a row for each direction of the field. An element's sites are numbered in the structure's order.", "The structure's stability wasn't tested in HSE06.", "The values leave out spin–orbit coupling.", "The remaining notes are on the crystal's structure and ground state.", "The gap of a halide in r²SCAN+rVV10 is typically 25 to 35% too narrow, by our tests."], "structure": {"cell": {"a": 17.112, "b": 4.816, "c": 9.992, "beta": 111.54}, "sites": [["Ba", "4e", 0, 0.04, 0.25], ["Te", "8f", 0.1606, 0.452, 0.5642], ["F", "8f", 0.061, 0.2538, 0.555], ["F", "8f", 0.0737, 0.4389, 0.8695], ["F", "8f", 0.1094, 0.2747, 0.1522], ["F", "8f", 0.1676, 0.0968, 0.4625], ["F", "8f", 0.2024, 0.2612, 0.7485]], "relaxed_in": "r²SCAN+rVV10", "starting_structure": "a calculated one from the Materials Project"}, "values": {"electronic_permittivity": 2.51, "refractive_index": 1.58, "principal_refractive_indices": [1.544, 1.588, 1.618], "birefringence": 0.074, "reflectance_below_the_gap": 0.051, "electronic_polarisability_Å3_per_formula_unit": 15.3, "electronic_permittivity_tensor": [[2.4, 0, 0.05], [0, 2.52, 0], [0.05, 0, 2.6]], "born_charges_e": [{"site": "Ba", "mean": 2.85, "tensor": [[2.82, 0, -0.04], [0, 2.93, 0], [0.08, 0, 2.79]]}, {"site": "Te", "mean": 4.39, "tensor": [[3.81, -0.64, 0.27], [-0.5, 4.42, 0.07], [0.17, 0.28, 4.94]]}, {"site": "F1", "mean": -1.01, "tensor": [[-1.35, -0.43, 0.03], [-0.43, -0.89, 0.04], [-0.01, -0.05, -0.78]]}, {"site": "F2", "mean": -1.28, "tensor": [[-0.89, -0.16, -0.56], [-0.22, -1.05, -0.49], [-0.75, -0.36, -1.9]]}, {"site": "F3", "mean": -1.17, "tensor": [[-1.42, -0.64, 0.47], [-0.88, -1.26, 0.5], [0.56, 0.42, -0.85]]}, {"site": "F4", "mean": -1.22, "tensor": [[-0.97, 0.39, 0.15], [0.15, -1.72, -0.54], [0.03, -0.65, -0.96]]}, {"site": "F5", "mean": -1.13, "tensor": [[-0.61, 0.19, -0.33], [0.02, -0.96, 0.73], [-0.04, 0.78, -1.83]]}]}, "ground_state": {"method": "r²SCAN+rVV10", "program": "dft", "energy_above_hull_meV_per_atom": 0, "magnetic_order": "none"}, "notes_on_the_results": {"notes": ["Light that passes straight through the layers has indices of 1.588 and 1.592, which differ by 0.004."]}, "run_times": {"this_property": ["HSE06 single point (26 atoms, 9 k-points): 16 s on 16 vCPUs (AMD EPYC).", "HSE06 DFPT permittivity and Born charges with their ground state (26 atoms, 9 k-points): 6.2 min on 16 vCPUs (AMD EPYC).", "Together these used 1.7 vCPU-hours."]}}